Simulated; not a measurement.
{"material": "I4/mmm WSi₂(110) on P4/mmm FePt(101)", "family": "joints between two conductors", "design": {"substrate": "FePt", "film": "WSi2", "fit": 1}, "method": "One abrupt interface between two stoichiometric slabs in vacuum, at 0 K, with the film strained to the substrate. Each crystal was relaxed beforehand in r²SCAN+rVV10 in VASP. The learned potential PET-MAD ranked its faces and endings, and with D3 chose the arrangement, and but for a ferromagnet set the film's thinning and inner displacements and each slab's far face, which DFT holds as they are. r²SCAN+rVV10 in our DFT code (PAW, 480 eV, dipole correction) relaxed up to 6 Å on each side of the interface, and the same atoms of each slab alone, for up to three pairs of endings. The values are those of the pair with the highest work of separation less what its two cuts cost in the potential.", "check_against_measurements": {"summary": "The works were compared with published values for 30 pairs. The 6 pairs of solid elements, whose values rest on estimated surface energies, were 0.27 J/m² off (root mean square), but the 24 of a metal on a carbide, nitride or boride, mostly measured as liquid drops and then raised by 28% (the median by which the solid metals' calculated surface energies exceed their liquids' measured surface tensions), were 1.3 J/m² too high on average, and their differences hardly beat predicting none (1.15 against 1.26 J/m²). The work functions of 41 faces, nearly all of elements, were 0.31 eV off, and 0.11 eV too low on average. Works between other compounds, and the distance, are unchecked. About a fifth of the library was added after this comparison: most of its magnets, ordered alloys and semimetals, every crystal of over 24 atoms, and those with Pr, Nd or a noble gas.", "properties": {"work of separation": {"bar": "missed, with an error in a change of 1.18 J/m², against a bar of 0.45 and 1.44 for predicting no change", "least_change_taken_as_resolved": "1.45 J/m²"}, "contact potential": {"bar": "missed, with an error in a change of 0.41 eV, against a bar of 0.30 and 0.82 for predicting no change", "least_change_taken_as_resolved": "0.45 eV"}}}, "warnings": ["Nothing tests whether the two crystals would react, or whether this interface could be grown. Other faces, endings or oxygen contents can give very different values."], "substrate": {"formula": "FePt", "space_group": "P4/mmm", "lattice_lengths_A": [2.727, 2.727, 3.709], "face": "(101)", "cells_in_the_ending": 1, "outer_planes_before_relaxing": "FePt, FePt at 2.2 Å", "bare_work_function_eV": 4.8}, "film": {"formula": "WSi2", "space_group": "I4/mmm", "lattice_lengths_A": [3.204, 3.204, 7.795], "face": "(110)", "cells_in_the_ending": 1, "outer_planes_before_relaxing": "WSi₂, WSi₂ at 2.3 Å", "bare_work_function_eV": 4.32}, "fit": "2 cells of WSi₂(110) on 3 of FePt(101), with [1-11] along [10-1], in 37.7 Å² and 72 atoms; the film is strained by +4.5% and +2.1% in the plane and −0.7% along its normal", "values": {"work_of_separation_J_per_m2": 4.15, "shortest_distance_across_A": 2.5, "contact_potential_eV": -0.48}, "standard_errors": {}, "definitions": {"work_of_separation_J_per_m2": "The energy to part the interface into two relaxed slabs, with the film still strained.", "shortest_distance_across_A": "The shortest distance between an atom of the substrate and one of the film.", "contact_potential_eV": "The film's work function less the substrate's, on the bare faces that join."}, "search": ["the learned potential PET-MAD, with D3's dispersion, relaxed 32 placings, and has a work of separation of 5.02 J/m² for this one", "FePt ends, before relaxing and in one cell of its face, in FePt, FePt at 2.2 Å", "WSi₂ ends, before relaxing and in one cell of its face, in WSi₂, WSi₂ at 2.3 Å", "the potential has no spin, and was given Cr in place of Fe", "in the search, ferromagnetic FePt kept its bulk's structure throughout"], "other_endings": [], "bonding": "shortest distance across 2.50 Å (Si–Pt, the film's atom first); contacts within 1.17 times their covalent radii and 0.7 Å of both atoms' shortest: Si–Pt 15.9 per nm² at 2.50–2.65 Å, W–Fe 8.0 per nm² at 2.64–2.85 Å, Si–Fe 15.9 per nm² at 2.64–2.76 Å, W–Pt 8.0 per nm² at 2.71–2.78 Å", "structure": {"cell_A": [[0.0, 4.604, 0.0], [-8.182, 0.0, 0.0], [0.0, 0.0, 38.4]], "symbols": "Fe Pt Fe Pt Fe Pt Fe Pt Fe Pt Fe Pt Fe Pt Fe Pt Fe Pt Fe Pt Fe Pt Fe Pt Fe Pt Fe Pt Fe Pt Fe Pt Fe Pt Fe Pt W Si Si W Si Si W Si Si W Si Si W Si Si W Si Si W Si Si W Si Si W Si Si W Si Si W Si Si W Si Si", "substrate_atoms": 36, "positions_from_the_learned_potential_A": [[-5.45, 1.13, 7.06], [-4.09, 3.43, 7.06], [-5.45, 2.75, 9.26], [-4.09, 0.44, 9.26], [-5.45, 4.36, 11.46], [-4.09, 2.06, 11.46], [-5.45, 1.37, 13.66], [-4.09, 3.67, 13.66], [-5.45, 2.99, 15.85], [-4.09, 0.69, 15.85], [-5.45, 0.0, 18.05], [-4.09, 2.3, 18.05], [-2.73, 1.13, 7.06], [-1.36, 3.43, 7.06], [-2.73, 2.75, 9.26], [-1.36, 0.44, 9.26], [-2.73, 4.36, 11.46], [-1.36, 2.06, 11.46], [-2.73, 1.37, 13.66], [-1.36, 3.67, 13.66], [-2.73, 2.99, 15.85], [-1.36, 0.69, 15.85], [-2.73, 0.0, 18.05], [-1.36, 2.3, 18.05], [0.0, 1.13, 7.06], [-6.82, 3.43, 7.06], [0.0, 2.75, 9.26], [-6.82, 0.44, 9.26], [0.0, 4.36, 11.46], [-6.82, 2.06, 11.46], [0.0, 1.37, 13.66], [-6.82, 3.67, 13.66], [0.0, 2.99, 15.85], [-6.82, 0.69, 15.85], [0.0, 0.0, 18.05], [-6.82, 2.3, 18.05], [-4.9, 1.94, 31.2], [-3.51, 4.22, 31.34], [-6.29, 4.27, 31.34], [-6.94, 0.79, 29.04], [-5.57, 3.08, 29.1], [-4.22, 0.8, 29.1], [-4.9, 1.94, 26.85], [-3.53, 4.23, 26.85], [-6.27, 4.26, 26.85], [-6.94, 0.8, 24.62], [-5.57, 3.08, 24.62], [-4.23, 0.81, 24.61], [-4.89, 1.95, 22.36], [-3.53, 4.25, 22.39], [-6.26, 4.24, 22.4], [-6.99, 0.73, 20.25], [-5.62, 3.09, 20.11], [-4.19, 0.81, 20.11], [-0.81, 4.24, 31.2], [-7.6, 1.92, 31.34], [-2.2, 1.97, 31.34], [-2.85, 3.1, 29.04], [-1.48, 0.78, 29.1], [-0.13, 3.1, 29.1], [-0.81, 4.24, 26.85], [-7.62, 1.93, 26.85], [-2.18, 1.96, 26.85], [-2.86, 3.1, 24.62], [-1.48, 0.78, 24.62], [-0.14, 3.11, 24.62], [-0.81, 4.25, 22.41], [-7.63, 1.94, 22.4], [-2.17, 1.96, 22.39], [-2.83, 3.15, 20.25], [-1.45, 0.79, 20.12], [-0.1, 3.08, 20.13]], "relaxed_positions_A": [[-5.45, 1.13, 7.06], [-4.09, 3.43, 7.06], [-5.45, 2.75, 9.26], [-4.09, 0.44, 9.26], [-5.45, 4.36, 11.46], [-4.09, 2.06, 11.46], [-5.46, 1.41, 13.65], [-4.09, 3.69, 13.65], [-5.45, 3.04, 15.85], [-4.09, 0.73, 15.8], [-5.44, 0.02, 17.97], [-4.09, 2.25, 18.06], [-2.73, 1.13, 7.06], [-1.36, 3.43, 7.06], [-2.73, 2.75, 9.26], [-1.36, 0.44, 9.26], [-2.73, 4.36, 11.46], [-1.36, 2.06, 11.46], [-2.72, 1.41, 13.65], [-1.37, 3.71, 13.66], [-2.72, 3.03, 15.89], [-1.37, 0.75, 15.85], [-2.73, -0.05, 17.98], [-1.36, 2.31, 18.14], [0.0, 1.13, 7.06], [-6.82, 3.43, 7.06], [0.0, 2.75, 9.26], [-6.82, 0.44, 9.26], [0.0, 4.36, 11.46], [-6.82, 2.06, 11.46], [-0.0, 1.41, 13.66], [-6.82, 3.71, 13.65], [-0.01, 3.02, 15.85], [-6.82, 0.73, 15.84], [0.02, 0.03, 18.01], [-6.79, 2.38, 18.06], [-4.91, 1.93, 31.28], [-3.52, 4.2, 31.41], [-6.3, 4.26, 31.42], [-6.95, 0.78, 29.12], [-5.59, 3.07, 29.18], [-4.23, 0.79, 29.18], [-4.91, 1.93, 26.93], [-3.54, 4.21, 26.93], [-6.29, 4.24, 26.93], [-6.95, 0.78, 24.69], [-5.59, 3.06, 24.69], [-4.24, 0.79, 24.69], [-4.9, 1.93, 22.43], [-3.53, 4.24, 22.46], [-6.28, 4.23, 22.44], [-6.98, 0.7, 20.27], [-5.52, 3.08, 20.13], [-4.2, 0.78, 20.17], [-0.82, 4.23, 31.28], [-7.61, 1.9, 31.41], [-2.21, 1.96, 31.42], [-2.86, 3.08, 29.12], [-1.5, 0.77, 29.18], [-0.14, 3.09, 29.18], [-0.82, 4.23, 26.93], [-7.63, 1.91, 26.93], [-2.19, 1.94, 26.93], [-2.87, 3.08, 24.69], [-1.49, 0.76, 24.68], [-0.14, 3.09, 24.68], [-0.79, 4.24, 22.45], [-7.62, 1.91, 22.42], [-2.17, 1.95, 22.44], [-2.87, 3.13, 20.33], [-1.5, 0.77, 20.17], [-0.09, 3.08, 20.14]], "largest_force_eV_per_A": 0.073}, "run_times": ["structure search with the learned potential PET-MAD and D3 (72 atoms): 71 s on 16 vCPUs (AMD EPYC).", "r²SCAN+rVV10 relaxation of a slab in our DFT code, 3 runs (36 to 72 atoms): 36 to 408 s each on 16 vCPUs (AMD EPYC).", "r²SCAN+rVV10 single point of a slab in our DFT code, 3 runs (36 to 72 atoms): 22 to 268 s each on 16 vCPUs (AMD EPYC)."]}